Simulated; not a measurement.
{"formula": "CaSnSiO5", "space_group": "C2/c", "property": "electronic permittivity and Born charges", "method": {"name": "HSE06 perturbation theory, with the ions held, on the structure from r²SCAN", "program": "dft", "known_error": "In our tests of HSE06 on 19 crystals without moments, the electronic permittivity was typically 2% from the measured one, and at worst 35% too low."}, "notes": ["Those differ slightly, which adds to the error of any difference between the runs, and can by itself fail a check.", "The indices and the reflectance, at normal incidence, hold well below the gap and above the vibrations, and the polarisability is by Clausius and Mossotti's relation. A single permittivity is a mean over directions, and the single index and the reflectance follow from the mean electronic permittivity. The principal indices are listed lowest first, and the birefringence is their spread.", "Tensors have x along a and y in the plane of a and b, and a Born tensor is that of the atom at its site's listed position, with a row for each direction of the field. An element's sites are numbered in the structure's order.", "The structure's stability wasn't tested in HSE06.", "The values leave out spin–orbit coupling.", "The remaining notes are on the crystal's structure and ground state.", "The gap in r²SCAN is typically 20 to 30% too narrow, by our tests."], "caution": "Some of these results are doubtful; see the notes after them.", "values": {"electronic_permittivity": 3.1, "refractive_index": 1.76, "principal_refractive_indices": [1.741, 1.759, 1.786], "birefringence": 0.045, "reflectance_below_the_gap": 0.076, "electronic_polarisability_Å3_per_formula_unit": 9.65, "electronic_permittivity_tensor": [[3.03, 0, 0.01], [0, 3.19, 0], [0.01, 0, 3.09]], "born_charges_e": [{"site": "Ca", "mean": 2.46, "tensor": [[2.42, 0, 0.1], [0, 2.78, 0], [0.1, 0, 2.18]]}, {"site": "Sn", "mean": 4.15, "tensor": [[4.07, 0.19, -0.15], [0.27, 4.08, -0.08], [0.17, 0.15, 4.31]]}, {"site": "Si", "mean": 3.24, "tensor": [[3.03, 0, 0.44], [0, 3.56, 0], [-0.26, 0, 3.12]]}, {"site": "O1", "mean": -1.96, "tensor": [[-1.56, 0, 0.54], [0, -1.97, 0], [0.44, 0, -2.35]]}, {"site": "O2", "mean": -1.96, "tensor": [[-1.83, 0.28, 0.16], [0.32, -2.24, -0.49], [0.24, -0.47, -1.82]]}, {"site": "O3", "mean": -1.99, "tensor": [[-2.15, -0.47, -0.63], [-0.38, -1.99, -0.31], [-0.46, -0.35, -1.81]]}]}, "measured": ["Measured: refractive index 1.784 (malayaite, at 589 nm, single value given for biaxial mineral)."], "structure": {"cell": {"a": 6.696, "b": 8.902, "c": 7.172, "beta": 113.5}, "sites": [["Ca", "4e", 0, 0.3369, 0.25], ["Sn", "4a", 0, 0, 0], ["Si", "4e", 0, 0.6813, 0.25], ["O", "4e", 0, 0.0876, 0.25], ["O", "8f", 0.1093, 0.2131, 0.628], ["O", "8f", 0.1752, 0.4334, 0.9123]], "relaxed_in": "r²SCAN", "starting_structure": "a measured one from the Crystallography Open Database"}, "ground_state": {"method": "r²SCAN", "program": "dft", "energy_above_hull_meV_per_atom": 0, "magnetic_order": "none"}, "notes_on_the_results": {"notes": ["The field's k-mesh was a little too coarse. So HSE06's response is corrected by two thirds of the change that r²SCAN shows from that mesh to a converged one, since HSE06's electronic permittivity changed by about that share in our tests. Uncorrected, the mean electronic permittivity is 3.09."]}, "run_times": {"this_property": ["HSE06 single point (16 atoms, 16 k-points): 15 s on 16 vCPUs (AMD EPYC).", "HSE06 DFPT permittivity and Born charges with their ground state (16 atoms, 16 k-points): 6.0 min on 16 vCPUs (AMD EPYC).", "r²SCAN DFPT permittivity and Born charges with their ground state (16 atoms, 16 k-points): 32 s on 16 vCPUs (AMD EPYC).", "r²SCAN DFPT permittivity and Born charges with their ground state (16 atoms, 48 k-points, 48-point k-mesh for the density and further k-points of its own for the field's response): 16 s on 16 vCPUs (AMD EPYC).", "Together these used 1.9 vCPU-hours."]}}